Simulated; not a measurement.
{"formula": "EuCu3Se3", "space_group": "R-3", "property": "band gap", "method": {"name": "HSE06, without phonons or spin–orbit coupling", "program": "dft", "known_error": "In our tests HSE06 left no gap in two magnets that are measured to have one of about 1 eV or more."}, "notes": ["The calculation keeps the crystal's symmetry, so it could miss a gap that needs orbitals or charges to order, or atoms to pair.", "The remaining notes are on the crystal's structure and ground state.", "r²SCAN puts Eu's filled 4f levels too high, which narrows the gap of a compound of divalent Eu or closes it, and its volume can be 5% too small.", "r²SCAN can choose the wrong magnetic order in a metal."], "caution": "The crystal's structure or ground state is in some doubt; see the notes after the results.", "values": {"band_gap_eV": 0.0}, "structure": {"cell": {"a": 6.969, "c": 20.691}, "sites": [["Eu", "6c", 0, 0, 0.1665], ["Cu", "18f", 0.0015, 0.3469, 0.6261], ["Se", "18f", 0.001, 0.3259, 0.4125]], "relaxed_in": "r²SCAN", "starting_structure": "a guess, made by putting other elements into another crystal's structure, and relaxing or resizing it with learned potentials"}, "ground_state": {"method": "r²SCAN", "program": "dft", "energy_above_hull_meV_per_atom": 18, "band_gap_eV": 0.0, "magnetic_order": "ferromagnetic", "kind_of_order_is_decided_in_this_method": false}, "notes_on_the_results": {"notes": ["Neither spin has a gap at the Fermi level in HSE06.", "The remaining notes are on the crystal's structure and ground state.", "The magnetic order is undecided, since the lowest states are too close to rank with confidence."]}, "run_times": {"this_property": ["HSE06 single point with band energies (14 atoms, 4×4×4 k-mesh, bands at 5 k-points, spin-polarised): 84 s on 16 vCPUs (AMD EPYC).", "HSE06 single point with band energies (14 atoms, 4×4×4 k-mesh, bands at 5 k-points, spin-polarised): 2.8 min on 32 vCPUs (Intel Xeon).", "PBEsol+U single point, 2 runs (14 atoms, 16 k-points, spin-polarised): 15 to 16 s each on 4 vCPUs (Intel Xeon).", "PBEsol+U search for the lowest filling of the orbitals (14 atoms, 16 k-points, spin-polarised, light settings): 16 s on 4 vCPUs (Intel Xeon).", "Together these used 1.9 vCPU-hours."]}}